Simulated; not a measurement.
{"material": "amorphous SiO₂/largely crystalline HfO₂ with an oxide layer of 75% Ce and 25% Tc", "family": "dipole layers between amorphous silica and largely crystalline hafnia", "design": {"dopant": "Ce", "codopant": "Tc", "share": 25}, "added_cations_1e14_per_cm2": {"Ce": 5.44, "Tc": 1.81}, "method": "Learned potentials made this structure. NEP89 quenched the two films, and PET-MAD relaxed them, and then, with every mass set to 25 u, melted the middle of the stack at 5000 K, held it at 3200 K for 4.5 ps, cooled it to 1400 K in 9 ps and then to 100 K, and relaxed it. r²SCAN at 500 eV (PAW, Γ point, dipole correction) then relaxed it for up to 12 steps, towards 0.12 eV/Å. Atoms tagged 0 stayed where the potentials put them, and those tagged 2 moved as one body. The undoped stacks' and crystalline oxides' values were calculated beforehand in the DFT code, with the same PAW files. A threshold shift is the vacuum step of a blank, which is the same stack with a layer of HfO₂, less this stack's. In trials with Tc alone, no chain of bonds joined the silica to the hafnia in 8 of 11 cells. The shift of such a cell is that of two separate faces with the oxide between them, and not of a bonded gate stack.", "check_against_measurements": "This method missed its check: for six elements, differences between mean shifts were 0.32 V off, where 0.25 was allowed and predicting no change gives 0.44. That supports a large change's direction, and not its size. The other quantities are unchecked. No measured shift was compared for Ce. No measured shift was compared for Tc.", "limits": "There is no silicon channel, gate metal or fixed charge, and the layer was put at the interface by hand. The potentials have no explicit long-range electrostatics. PET-MAD's energies favour large dipoles more than r²SCAN's do, so it probably exaggerates differences between layers. The slab's free faces can set its gap. The melt's height is fixed by an assumed volume for each oxide, which the added thickness mostly repeats.", "note": "This is one small glass. Its step scatters from glass to glass by 0.6 to 1.2 V, depending on the layer, so only the mean of many is a prediction. A state's shares are as the DFT code divides it among the atoms, and another division would give other shares.", "zero_of_the_shifts": "The blank only adds HfO₂ to HfO₂, which should shift nothing, yet its vacuum step lies 0.26 ± 0.05 V from that of the stack with no layer, for an unknown cause. So the zero of these shifts is unsure by about that much, and those from the blank were mostly more negative than the measured ones.", "threshold_shift_of_all_cells_V": {"mean": -0.52, "standard_error": 0.061, "cells": 114, "mean_from_the_stack_with_no_layer": -0.253}, "r2SCAN": {"vacuum_step_hafnia_less_silica_eV": -0.754, "slab_gap_eV": 1.521, "highest_filled_state_shares": {"O": 0.95, "Si": 0.0, "Hf": 0.04, "Tc": 0.0, "Ce": 0.01}, "lowest_empty_state_shares": {"O": 0.29, "Si": 0.0, "Hf": 0.01, "Tc": 0.29, "Ce": 0.41}, "threshold_shift_V": -0.873, "largest_force_left_eV_per_angstrom": 1.695, "dopants": {"Ce": {"effective_coordination_number": 5.04, "oxygen_bond_angstrom": 2.215, "share_of_its_oxygens_on_Si": 0.17, "share_of_its_oxygens_on_Hf": 0.54}, "Tc": {"effective_coordination_number": 4.26, "oxygen_bond_angstrom": 1.789, "share_of_its_oxygens_on_Si": 0.2, "share_of_its_oxygens_on_Hf": 0.3}}, "Si_O_Si_bridges": 45, "oxygens_on_one_Si": 6, "O_O_bonds": 0}, "structure_from_the_learned_potentials": {"cell_angstrom": [10.5, 10.5, 30.0], "elements": "O O O Si O Si Si Si O O O O O O Si O Si Si O O O O O O Si O Si O O Si Si Si O Si O O O Si Si O O O O O O O O Si O O O Si O Si O O O O O O Si O Si O Si O Si O Si O Si O O O O O O O Hf O O O O O O Hf Hf Hf O Hf O Hf O O Hf O O O O O O O O O O Hf O O Hf O O O O Hf O Hf Hf O O O O Hf O Hf O O Hf O O O Hf Hf O O Hf Hf Hf Hf O Hf Hf O O Hf O O Tc Tc O O Ce O O O O O Ce O O O Ce O O O O O Ce O Ce O Ce", "tags": "101000111111111001111000110001010101111100111011101011100000001001110000112112112122122211111222121211211222112211112222212112211111212222212221111111111111111111111111111", "positions_angstrom": [[5.635, 7.915, 11.379], [4.009, 0.845, 5.672], [1.653, 2.112, 11.652], [4.506, 9.771, 5.787], [3.148, 3.468, 6.14], [2.521, 4.906, 6.736], [3.428, 4.806, 9.675], [9.087, 2.995, 9.173], [5.215, 10.246, 12.434], [9.826, 5.95, 11.162], [10.358, 5.607, 16.64], [8.283, 8.937, 14.411], [1.92, 4.577, 10.218], [8.148, 7.334, 12.357], [4.578, 0.315, 13.823], [4.399, 2.02, 8.032], [7.486, 9.611, 5.979], [4.487, 1.941, 9.668], [3.228, 1.01, 13.247], [3.483, 0.884, 10.377], [7.616, 9.74, 11.824], [7.993, 0.663, 5.837], [10.472, 0.589, 6.222], [8.596, 8.468, 5.564], [6.09, 9.479, 11.331], [7.18, 6.078, 10.308], [9.773, 7.464, 6.12], [3.448, 8.718, 5.076], [9.188, 4.302, 8.25], [2.607, 0.822, 11.758], [3.411, 1.947, 6.735], [8.503, 6.847, 10.856], [0.634, 7.739, 5.231], [1.062, 3.483, 11.072], [2.069, 1.305, 7.393], [1.984, 9.835, 11.806], [10.128, 9.029, 12.438], [8.54, 8.84, 12.824], [0.353, 5.946, 12.459], [7.857, 3.224, 10.152], [2.666, 6.396, 6.028], [0.243, 10.16, 8.618], [8.874, 8.121, 9.852], [4.133, 3.44, 10.093], [0.791, 4.356, 12.444], [9.349, 5.873, 6.048], [5.877, 9.816, 9.74], [1.004, 8.584, 11.663], [0.888, 8.233, 10.087], [8.902, 1.745, 8.116], [5.904, 1.719, 10.421], [9.834, 4.478, 6.761], [4.362, 5.905, 10.393], [6.91, 2.623, 11.299], [10.389, 2.935, 10.115], [1.863, 9.152, 6.916], [10.144, 7.732, 7.697], [6.03, 9.548, 5.206], [9.42, 3.087, 5.956], [0.948, 4.583, 6.91], [9.185, 1.55, 6.516], [3.348, 5.159, 8.093], [5.699, 6.782, 10.222], [7.209, 9.273, 7.542], [2.166, 7.961, 5.802], [7.757, 1.867, 12.488], [10.236, 8.62, 9.042], [6.276, 3.703, 12.341], [1.078, 0.036, 7.278], [4.611, 9.432, 7.385], [5.838, 8.989, 8.34], [5.655, 7.423, 8.728], [3.026, 7.78, 20.876], [6.826, 10.474, 16.746], [1.662, 4.338, 24.872], [8.302, 4.355, 20.657], [0.416, 6.166, 19.303], [4.1, 0.829, 24.921], [9.761, 0.805, 19.706], [8.551, 9.672, 19.32], [1.697, 2.592, 22.915], [2.171, 7.394, 16.383], [1.66, 0.838, 24.868], [6.913, 7.833, 24.872], [0.531, 0.809, 21.313], [5.538, 4.332, 23.398], [0.29, 4.335, 23.396], [8.206, 6.082, 24.496], [0.594, 4.323, 21.265], [7.248, 2.578, 20.724], [1.156, 9.694, 15.735], [1.794, 6.044, 20.764], [4.429, 9.566, 14.883], [4.103, 4.331, 24.922], [5.538, 0.831, 23.399], [9.351, 0.834, 24.924], [8.518, 2.306, 19.06], [1.699, 9.583, 22.914], [0.527, 7.886, 21.248], [9.354, 4.333, 24.922], [4.336, 0.95, 17.418], [8.32, 7.747, 20.919], [9.669, 2.586, 23.106], [4.464, 8.116, 17.428], [7.864, 1.987, 15.084], [8.204, 9.581, 24.497], [9.674, 9.586, 23.108], [4.421, 2.581, 23.108], [7.181, 9.594, 20.808], [10.451, 6.163, 14.006], [6.948, 6.084, 22.913], [9.672, 6.084, 23.103], [3.341, 2.611, 19.326], [4.517, 4.224, 19.528], [8.333, 0.869, 21.166], [3.612, 6.021, 16.904], [8.203, 2.583, 24.499], [4.423, 9.58, 23.106], [6.949, 9.578, 22.915], [6.913, 4.335, 24.869], [1.662, 7.832, 24.866], [4.464, 0.846, 19.587], [1.699, 6.08, 22.91], [9.795, 7.948, 19.466], [3.303, 6.0, 18.924], [4.423, 6.081, 23.106], [0.287, 0.837, 23.398], [5.794, 0.872, 21.244], [5.886, 6.2, 19.1], [5.797, 4.35, 21.165], [1.909, 9.583, 20.806], [1.902, 2.652, 20.82], [9.354, 7.831, 24.918], [0.575, 9.651, 19.297], [0.29, 7.832, 23.394], [5.541, 7.83, 23.399], [2.954, 6.08, 24.494], [2.953, 2.583, 24.497], [4.103, 7.83, 24.922], [7.216, 6.06, 20.766], [2.954, 9.58, 24.496], [6.946, 2.582, 22.916], [6.91, 0.832, 24.869], [4.519, 7.954, 19.52], [5.865, 2.49, 19.198], [5.751, 9.607, 19.398], [6.916, 5.76, 17.423], [7.396, 3.172, 13.923], [7.604, 4.226, 17.139], [2.563, 4.66, 15.932], [0.593, 4.202, 15.361], [9.782, 8.229, 17.458], [3.064, 4.445, 20.97], [8.733, 4.213, 13.905], [3.232, 9.634, 19.155], [3.034, 0.817, 21.048], [2.846, 9.514, 16.733], [7.862, 6.876, 16.433], [0.584, 2.429, 19.322], [6.175, 3.934, 14.871], [5.872, 2.119, 16.67], [5.006, 4.39, 17.503], [10.365, 3.081, 16.849], [5.78, 7.763, 21.218], [5.387, 1.441, 14.63], [8.242, 6.209, 18.786], [10.456, 7.735, 15.706], [1.473, 7.137, 12.252], [6.461, 8.824, 15.877], [5.606, 6.41, 16.252], [9.811, 4.172, 18.688]]}, "structure_after_r2SCAN": {"cell_angstrom": [10.5, 10.5, 30.0], "elements": "O O O Si O Si Si Si O O O O O O Si O Si Si O O O O O O Si O Si O O Si Si Si O Si O O O Si Si O O O O O O O O Si O O O Si O Si O O O O O O Si O Si O Si O Si O Si O Si O O O O O O O Hf O O O O O O Hf Hf Hf O Hf O Hf O O Hf O O O O O O O O O O Hf O O Hf O O O O Hf O Hf Hf O O O O Hf O Hf O O Hf O O O Hf Hf O O Hf Hf Hf Hf O Hf Hf O O Hf O O Tc Tc O O Ce O O O O O Ce O O O Ce O O O O O Ce O Ce O Ce", "tags": "101000111111111001111000110001010101111100111011101011100000001001110000112112112122122211111222121211211222112211112222212112211111212222212221111111111111111111111111111", "positions_angstrom": [[5.666, 7.982, 11.366], [4.009, 0.845, 5.672], [1.685, 2.13, 11.76], [4.506, 9.771, 5.787], [3.148, 3.468, 6.14], [2.521, 4.906, 6.736], [3.462, 4.84, 9.678], [9.149, 2.985, 9.169], [5.309, 10.407, 12.301], [9.825, 5.993, 11.027], [10.235, 5.978, 16.403], [8.299, 9.007, 14.318], [1.981, 4.545, 10.251], [8.158, 7.375, 12.294], [4.734, 0.379, 13.734], [4.399, 2.02, 8.032], [7.486, 9.611, 5.979], [4.54, 2.001, 9.653], [3.214, 0.808, 13.296], [3.524, 0.992, 10.417], [7.685, 9.793, 11.734], [7.993, 0.663, 5.837], [10.472, 0.589, 6.222], [8.596, 8.468, 5.564], [6.151, 9.534, 11.269], [7.148, 6.084, 10.305], [9.773, 7.464, 6.12], [3.448, 8.718, 5.076], [9.188, 4.302, 8.25], [2.632, 0.819, 11.769], [3.411, 1.947, 6.735], [8.48, 6.871, 10.792], [0.634, 7.739, 5.231], [1.096, 3.461, 11.075], [2.069, 1.305, 7.393], [1.999, 9.84, 11.668], [10.177, 9.031, 12.398], [8.572, 8.875, 12.731], [0.329, 5.993, 12.327], [7.998, 3.254, 10.225], [2.666, 6.396, 6.028], [0.243, 10.16, 8.618], [8.835, 8.164, 9.812], [4.256, 3.518, 10.057], [0.712, 4.387, 12.39], [9.349, 5.873, 6.048], [5.885, 9.855, 9.699], [1.035, 8.576, 11.586], [0.873, 8.198, 10.028], [8.902, 1.745, 8.116], [6.0, 1.764, 10.296], [9.834, 4.478, 6.761], [4.317, 5.99, 10.413], [6.935, 2.657, 11.265], [10.509, 2.876, 10.037], [1.863, 9.152, 6.916], [10.144, 7.732, 7.697], [6.03, 9.548, 5.206], [9.42, 3.087, 5.956], [0.948, 4.583, 6.91], [9.185, 1.55, 6.516], [3.348, 5.159, 8.093], [5.684, 6.816, 10.235], [7.209, 9.273, 7.542], [2.166, 7.961, 5.802], [7.672, 1.916, 12.522], [10.21, 8.634, 9.02], [6.228, 3.78, 12.206], [1.078, 0.036, 7.278], [4.611, 9.432, 7.385], [5.838, 8.989, 8.34], [5.655, 7.423, 8.728], [2.429, 7.895, 20.496], [6.712, 10.834, 16.646], [1.07, 4.472, 24.51], [7.705, 4.541, 20.249], [-0.222, 6.389, 18.947], [3.509, 0.963, 24.56], [9.2, 0.919, 19.38], [7.928, 9.845, 18.964], [1.105, 2.725, 22.554], [1.996, 7.587, 15.77], [1.069, 0.972, 24.507], [6.322, 7.966, 24.511], [-0.03, 0.895, 20.951], [4.947, 4.466, 23.037], [-0.302, 4.468, 23.035], [7.615, 6.215, 24.135], [0.002, 4.457, 20.831], [6.689, 2.703, 20.416], [0.79, 9.856, 15.782], [1.167, 6.209, 20.403], [4.803, 9.682, 14.826], [3.512, 4.465, 24.561], [4.946, 0.964, 23.038], [8.76, 0.968, 24.563], [7.987, 2.412, 18.813], [1.107, 9.716, 22.553], [-0.079, 8.038, 20.88], [8.762, 4.467, 24.561], [3.964, 1.079, 17.086], [7.74, 7.87, 20.496], [9.078, 2.72, 22.745], [4.065, 8.272, 17.196], [7.767, 2.23, 15.074], [7.613, 9.715, 24.136], [9.083, 9.72, 22.747], [3.83, 2.715, 22.748], [6.599, 9.749, 20.484], [10.314, 6.317, 13.812], [6.357, 6.217, 22.552], [9.081, 6.217, 22.742], [2.813, 2.756, 18.955], [3.976, 4.404, 19.191], [7.775, 0.983, 20.864], [3.253, 6.193, 16.521], [7.612, 2.717, 24.138], [3.832, 9.714, 22.745], [6.358, 9.711, 22.554], [6.321, 4.469, 24.508], [1.071, 7.966, 24.504], [3.904, 0.976, 19.238], [1.108, 6.214, 22.549], [9.131, 8.121, 19.013], [2.71, 6.104, 18.477], [3.832, 6.214, 22.745], [-0.304, 0.97, 23.038], [5.23, 1.009, 20.882], [5.249, 6.227, 18.841], [5.213, 4.455, 20.849], [1.307, 9.691, 20.419], [1.381, 2.776, 20.457], [8.763, 7.965, 24.557], [-0.051, 9.717, 18.891], [-0.302, 7.966, 23.033], [4.95, 7.964, 23.038], [2.362, 6.214, 24.133], [2.362, 2.716, 24.136], [3.512, 7.964, 24.561], [6.588, 6.203, 20.435], [2.363, 9.713, 24.135], [6.355, 2.715, 22.555], [6.318, 0.965, 24.508], [3.97, 8.061, 19.202], [5.318, 2.641, 18.883], [5.194, 9.736, 19.059], [6.495, 5.683, 16.997], [7.237, 3.323, 13.855], [7.134, 4.034, 17.226], [2.282, 4.771, 15.567], [0.256, 4.401, 15.121], [8.61, 8.37, 16.925], [2.493, 4.615, 20.579], [8.586, 4.358, 13.709], [2.661, 9.767, 18.763], [2.463, 0.935, 20.672], [2.765, 9.711, 16.31], [7.599, 6.167, 15.76], [0.066, 2.5, 18.978], [6.036, 4.203, 14.756], [5.599, 2.311, 16.476], [4.658, 4.536, 17.091], [9.814, 3.385, 16.619], [5.209, 7.924, 20.887], [5.376, 1.729, 14.35], [7.543, 6.454, 18.31], [10.272, 7.932, 15.525], [1.513, 7.124, 12.156], [6.787, 8.988, 16.109], [5.263, 6.703, 16.088], [9.293, 4.282, 18.474]]}, "run_times": ["melt and quench of 2 cells with the learned potential PET-MAD, 64 runs (171 atoms): 2,659 to 7,281 s each on 4 vCPUs (AMD EPYC, Intel Xeon).", "r²SCAN relaxation, 127 runs (171 atoms): 703 to 15,956 s each on 16 vCPUs (AMD EPYC, Intel Xeon).", "HSE06 single point, 4 runs (171 atoms): 905 to 3,491 s each on 16 vCPUs (AMD EPYC, Intel Xeon).", "r²SCAN relaxation, with no result as it passed its time limit: 21,604 s on 16 vCPUs (AMD EPYC)."]}